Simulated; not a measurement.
{"material": "amorphous SiO₂/largely crystalline HfO₂ with an oxide layer of 75% Ti and 25% Li", "family": "dipole layers between amorphous silica and largely crystalline hafnia", "design": {"dopant": "Li", "codopant": "Ti", "share": 75}, "added_cations_1e14_per_cm2": {"Li": 1.81, "Ti": 5.44}, "method": "Learned potentials made this structure. NEP89 quenched the two films, and PET-MAD relaxed them, and then, with every mass set to 25 u, melted the middle of the stack at 5000 K, held it at 3200 K for 4.5 ps, cooled it to 1400 K in 9 ps and then to 100 K, and relaxed it. r²SCAN at 500 eV (PAW, Γ point, dipole correction) then relaxed it for up to 12 steps, towards 0.12 eV/Å. Atoms tagged 0 stayed where the potentials put them, and those tagged 2 moved as one body. The undoped stacks' and crystalline oxides' values were calculated beforehand in the DFT code, with the same PAW files. A threshold shift is the vacuum step of a blank, which is the same stack with a layer of HfO₂, less this stack's.", "check_against_measurements": "This method missed its check: for six elements, differences between mean shifts were 0.32 V off, where 0.25 was allowed and predicting no change gives 0.44. That supports a large change's direction, and not its size. The other quantities are unchecked. No measured shift was compared for Li. Measured with Ti alone, in other stacks: about +0.25 V for 1 nm of its oxide (Maeng et al., Applied Physics Letters 96, 082905, 2010).", "limits": "There is no silicon channel, gate metal or fixed charge, and the layer was put at the interface by hand. The potentials have no explicit long-range electrostatics. PET-MAD's energies favour large dipoles more than r²SCAN's do, so it probably exaggerates differences between layers. The slab's free faces can set its gap. The melt's height is fixed by an assumed volume for each oxide, which the added thickness mostly repeats.", "note": "This is one small glass. Its step scatters from glass to glass by 0.6 to 1.2 V, depending on the layer, so only the mean of many is a prediction. A state's shares are as the DFT code divides it among the atoms, and another division would give other shares.", "zero_of_the_shifts": "The blank only adds HfO₂ to HfO₂, which should shift nothing, yet its vacuum step lies 0.26 ± 0.05 V from that of the stack with no layer, for an unknown cause. So the zero of these shifts is unsure by about that much, and those from the blank were mostly more negative than the measured ones.", "threshold_shift_of_all_cells_V": {"mean": -0.454, "standard_error": 0.077, "cells": 128, "mean_from_the_stack_with_no_layer": -0.189}, "r2SCAN": {"vacuum_step_hafnia_less_silica_eV": -1.63, "slab_gap_eV": 2.332, "highest_filled_state_shares": {"O": 0.93, "Si": 0.04, "Hf": 0.0, "Ti": 0.0, "Li": 0.03}, "lowest_empty_state_shares": {"O": 0.18, "Si": 0.0, "Hf": 0.02, "Ti": 0.8, "Li": 0.0}, "threshold_shift_V": 0.248, "largest_force_left_eV_per_angstrom": 0.96, "dopants": {"Li": {"effective_coordination_number": 2.64, "oxygen_bond_angstrom": 1.909, "share_of_its_oxygens_on_Si": 0.5, "share_of_its_oxygens_on_Hf": 0.17}, "Ti": {"effective_coordination_number": 4.23, "oxygen_bond_angstrom": 1.877, "share_of_its_oxygens_on_Si": 0.36, "share_of_its_oxygens_on_Hf": 0.55}}, "Si_O_Si_bridges": 41, "oxygens_on_one_Si": 14, "O_O_bonds": 0}, "structure_from_the_learned_potentials": {"cell_angstrom": [10.5, 10.5, 29.0], "elements": "O O O O O O O O Si O Si O O O Si O Si O O Si O Si O O Si Si Si O O O Si O O O Si O Si O O O Si O O O O O O O O Si Si Si Si O Si O O O O Si O O Si O Si O Si O O O Si Si Hf O O Hf Hf O O O O Hf O O O O O Hf O Hf O O O O Hf O O Hf O Hf O Hf O O O O O O Hf O O O O Hf Hf Hf O Hf O O Hf O O O Hf O Hf O O O Hf Hf O O Hf O Hf O O O Hf O Hf O Ti O O O O O O O O O Ti O Ti Ti O Ti Li O Li O Ti", "tags": "001010101101101100101000000111100101010101101000101000101111001110101011212122221212212111121121211212122211222212112122112122122122112111121211111111111111111111111", "positions_angstrom": [[5.346, 7.885, 5.709], [6.791, 5.822, 6.11], [7.574, 1.934, 10.388], [0.037, 2.566, 6.925], [5.679, 6.608, 12.18], [3.437, 4.273, 8.344], [6.352, 6.354, 15.585], [1.665, 0.792, 5.957], [3.155, 8.934, 11.352], [9.931, 0.967, 9.366], [1.586, 2.216, 6.719], [7.383, 4.583, 10.268], [9.835, 7.877, 10.664], [2.336, 8.826, 7.456], [8.391, 0.771, 9.56], [1.619, 3.53, 10.024], [7.77, 0.373, 6.558], [4.191, 5.452, 6.086], [3.54, 4.501, 11.506], [1.474, 7.513, 7.932], [3.367, 10.48, 11.736], [8.383, 5.905, 6.379], [7.542, 0.557, 8.153], [5.347, 9.317, 7.906], [9.937, 8.491, 6.169], [5.214, 8.133, 9.02], [2.143, 9.734, 6.094], [9.892, 5.109, 16.683], [5.872, 9.331, 12.511], [3.926, 8.468, 9.995], [8.972, 8.98, 11.503], [5.153, 6.782, 8.105], [8.458, 3.424, 8.245], [9.22, 2.934, 14.732], [2.932, 2.97, 9.159], [9.706, 9.751, 12.718], [5.375, 6.476, 6.508], [8.011, 3.365, 12.605], [8.534, 5.994, 8.004], [1.547, 8.86, 11.1], [9.028, 3.075, 6.747], [7.958, 7.918, 12.254], [9.933, 4.941, 9.928], [8.937, 9.77, 6.259], [1.173, 6.023, 11.55], [9.098, 7.178, 5.633], [3.725, 9.862, 5.653], [1.899, 6.135, 7.152], [8.16, 9.952, 10.542], [8.52, 4.809, 9.115], [6.415, 7.968, 11.754], [2.922, 4.879, 6.913], [5.168, 9.394, 6.277], [10.449, 7.977, 7.624], [7.188, 3.239, 11.209], [0.84, 8.941, 5.39], [6.388, 8.026, 10.12], [1.676, 0.248, 13.836], [6.876, 3.995, 14.946], [4.121, 3.006, 11.641], [6.382, 10.398, 5.844], [2.355, 1.893, 8.106], [0.856, 7.426, 10.754], [3.922, 2.267, 10.186], [7.699, 2.802, 14.116], [8.192, 1.866, 6.05], [3.104, 0.662, 13.203], [2.261, 3.598, 6.122], [1.629, 7.029, 9.412], [8.988, 4.465, 5.895], [0.662, 4.52, 10.902], [5.548, 4.94, 15.308], [3.978, 2.393, 23.184], [5.296, 8.812, 15.422], [2.689, 4.146, 23.555], [3.889, 6.04, 12.65], [1.313, 4.145, 22.085], [0.19, 9.395, 21.788], [7.97, 5.888, 21.594], [7.965, 9.39, 21.593], [4.84, 4.243, 16.541], [3.975, 9.393, 23.185], [6.771, 4.168, 20.003], [5.444, 5.894, 21.787], [5.129, 7.643, 23.606], [4.086, 0.825, 19.431], [2.716, 9.393, 21.602], [5.488, 4.493, 18.359], [9.255, 7.566, 19.157], [0.196, 4.046, 18.227], [1.912, 10.043, 17.548], [7.934, 7.642, 23.546], [7.016, 0.602, 19.911], [1.47, 4.127, 19.943], [1.312, 7.646, 22.086], [3.917, 3.865, 19.411], [2.684, 0.643, 23.556], [2.741, 9.532, 19.406], [6.812, 7.578, 20.008], [3.98, 5.893, 23.183], [9.559, 10.353, 18.907], [6.564, 4.145, 22.08], [6.916, 9.48, 17.713], [10.375, 7.646, 23.61], [5.131, 4.144, 23.607], [2.686, 7.646, 23.558], [6.326, 2.352, 18.196], [1.478, 2.439, 17.869], [9.223, 9.393, 23.177], [2.72, 5.897, 21.601], [0.193, 2.396, 21.788], [5.439, 9.395, 21.79], [9.294, 4.331, 19.598], [9.225, 2.394, 23.178], [8.072, 9.192, 19.45], [3.567, 9.458, 16.33], [5.126, 0.644, 23.609], [2.696, 2.322, 19.511], [7.933, 0.646, 23.542], [10.373, 0.644, 23.606], [1.056, 6.591, 15.951], [4.752, 0.704, 16.736], [7.936, 4.147, 23.555], [9.396, 2.375, 18.009], [6.556, 0.645, 22.077], [7.967, 2.402, 21.594], [0.197, 0.745, 17.649], [0.196, 5.896, 21.793], [10.378, 4.143, 23.608], [1.507, 0.637, 19.962], [1.31, 0.645, 22.084], [9.225, 5.892, 23.18], [7.368, 5.317, 17.755], [10.146, 0.244, 15.816], [6.559, 7.645, 22.076], [4.534, 6.208, 18.682], [2.788, 5.846, 19.409], [1.582, 5.669, 17.78], [4.255, 9.095, 18.171], [2.718, 2.391, 21.603], [8.134, 6.038, 19.525], [5.441, 2.395, 21.789], [7.917, 2.493, 19.424], [1.99, 7.695, 19.858], [0.122, 9.862, 14.325], [8.535, 7.372, 16.278], [3.322, 7.924, 12.582], [4.145, 0.126, 14.311], [0.205, 8.124, 14.8], [1.224, 5.152, 14.625], [0.229, 3.794, 12.271], [9.023, 5.665, 14.215], [4.402, 5.103, 14.22], [3.361, 2.228, 12.843], [6.905, 8.343, 16.192], [5.699, 3.107, 11.832], [6.055, 10.182, 14.123], [10.2, 4.328, 13.947], [2.65, 7.712, 15.958], [5.558, 0.561, 18.243], [8.854, 7.606, 14.052], [7.577, 9.312, 14.816], [1.057, 0.639, 9.747], [6.893, 1.388, 14.116], [8.219, 5.65, 16.017]]}, "structure_after_r2SCAN": {"cell_angstrom": [10.5, 10.5, 29.0], "elements": "O O O O O O O O Si O Si O O O Si O Si O O Si O Si O O Si Si Si O O O Si O O O Si O Si O O O Si O O O O O O O O Si Si Si Si O Si O O O O Si O O Si O Si O Si O O O Si Si Hf O O Hf Hf O O O O Hf O O O O O Hf O Hf O O O O Hf O O Hf O Hf O Hf O O O O O O Hf O O O O Hf Hf Hf O Hf O O Hf O O O Hf O Hf O O O Hf Hf O O Hf O Hf O O O Hf O Hf O Ti O O O O O O O O O Ti O Ti Ti O Ti Li O Li O Ti", "tags": "001010101101101100101000000111100101010101101000101000101111001110101011212122221212212111121121211212122211222212112122112122122122112111121211111111111111111111111", "positions_angstrom": [[5.346, 7.885, 5.709], [6.791, 5.822, 6.11], [7.548, 1.9, 10.325], [0.037, 2.566, 6.925], [5.647, 6.593, 12.187], [3.437, 4.273, 8.344], [6.947, 6.19, 15.5], [1.665, 0.792, 5.957], [3.245, 8.813, 11.407], [9.94, 0.979, 9.309], [1.586, 2.216, 6.719], [7.356, 4.575, 10.234], [9.924, 7.914, 10.512], [2.336, 8.826, 7.456], [8.411, 0.753, 9.549], [1.615, 3.561, 9.967], [7.77, 0.373, 6.558], [4.191, 5.452, 6.086], [3.502, 4.447, 11.737], [1.474, 7.513, 7.932], [3.639, 10.329, 11.778], [8.383, 5.905, 6.379], [7.542, 0.557, 8.153], [5.347, 9.317, 7.906], [9.937, 8.491, 6.169], [5.214, 8.133, 9.02], [2.143, 9.734, 6.094], [10.585, 4.752, 16.31], [6.161, 9.266, 12.564], [3.94, 8.396, 10.002], [9.051, 8.906, 11.451], [5.153, 6.782, 8.105], [8.458, 3.424, 8.245], [9.702, 2.755, 14.467], [2.932, 2.97, 9.159], [9.884, 9.47, 12.725], [5.375, 6.476, 6.508], [8.177, 3.279, 12.449], [8.534, 5.994, 8.004], [1.636, 8.82, 11.179], [9.028, 3.075, 6.747], [8.072, 7.749, 12.12], [9.905, 4.896, 9.974], [8.937, 9.77, 6.259], [1.134, 6.026, 11.529], [9.098, 7.178, 5.633], [3.725, 9.862, 5.653], [1.899, 6.135, 7.152], [8.244, 9.964, 10.587], [8.52, 4.809, 9.115], [6.491, 7.852, 11.731], [2.922, 4.879, 6.913], [5.168, 9.394, 6.277], [10.449, 7.977, 7.624], [7.217, 3.211, 11.152], [0.84, 8.941, 5.39], [6.415, 8.033, 10.102], [1.958, 0.055, 13.84], [7.436, 3.85, 14.892], [4.169, 2.978, 11.707], [6.382, 10.398, 5.844], [2.355, 1.893, 8.106], [0.921, 7.438, 10.737], [3.883, 2.288, 10.235], [8.148, 2.674, 13.954], [8.192, 1.866, 6.05], [3.387, 0.504, 13.232], [2.261, 3.598, 6.122], [1.692, 7.034, 9.402], [8.988, 4.465, 5.895], [0.689, 4.53, 10.889], [6.103, 4.785, 15.216], [4.665, 2.161, 23.084], [5.817, 8.603, 15.335], [3.376, 3.914, 23.454], [3.891, 5.925, 12.938], [2.0, 3.913, 21.984], [0.877, 9.164, 21.688], [8.657, 5.657, 21.494], [8.652, 9.158, 21.493], [5.448, 4.1, 16.495], [4.662, 9.161, 23.085], [7.459, 3.944, 19.901], [6.13, 5.662, 21.686], [5.816, 7.412, 23.505], [4.713, 0.626, 19.267], [3.404, 9.162, 21.502], [6.133, 4.293, 18.294], [9.916, 7.374, 19.044], [0.855, 3.839, 18.049], [2.487, 9.797, 17.458], [8.622, 7.41, 23.446], [7.63, 0.377, 19.818], [2.115, 3.9, 19.814], [1.999, 7.414, 21.986], [4.573, 3.64, 19.321], [3.371, 0.412, 23.456], [3.383, 9.312, 19.3], [7.478, 7.348, 19.904], [4.667, 5.661, 23.082], [10.16, 10.224, 18.936], [7.251, 3.913, 21.979], [7.536, 9.263, 17.636], [11.062, 7.414, 23.509], [5.818, 3.912, 23.507], [3.374, 7.414, 23.458], [6.988, 2.136, 18.104], [2.118, 2.223, 17.748], [9.91, 9.161, 23.077], [3.407, 5.665, 21.501], [0.88, 2.164, 21.688], [6.126, 9.164, 21.689], [9.987, 4.154, 19.436], [9.912, 2.163, 23.078], [8.7, 8.976, 19.355], [4.115, 9.299, 16.209], [5.813, 0.413, 23.509], [3.331, 2.116, 19.407], [8.62, 0.414, 23.442], [11.06, 0.413, 23.506], [1.638, 6.497, 15.839], [5.51, 0.453, 16.561], [8.623, 3.915, 23.455], [10.033, 2.183, 17.896], [7.243, 0.414, 21.977], [8.654, 2.171, 21.494], [0.798, 0.533, 17.624], [0.883, 5.665, 21.693], [11.065, 3.911, 23.508], [2.158, 0.426, 19.854], [1.997, 0.413, 21.984], [9.912, 5.661, 23.08], [8.04, 5.094, 17.661], [10.581, 0.03, 15.871], [7.246, 7.413, 21.976], [5.171, 6.0, 18.638], [3.407, 5.621, 19.307], [2.156, 5.504, 17.668], [4.845, 8.892, 18.038], [3.405, 2.16, 21.502], [8.821, 5.829, 19.435], [6.128, 2.164, 21.688], [8.573, 2.255, 19.314], [2.649, 7.469, 19.763], [0.396, 9.697, 14.3], [9.113, 7.165, 16.263], [3.374, 7.818, 12.651], [4.467, -0.009, 14.334], [0.69, 8.004, 14.793], [1.985, 5.292, 14.325], [0.468, 3.744, 12.281], [9.546, 5.529, 14.083], [4.933, 4.94, 14.172], [3.539, 2.088, 12.914], [7.459, 8.162, 16.085], [5.753, 3.097, 11.812], [6.462, 10.083, 14.135], [10.765, 4.243, 14.006], [3.261, 7.526, 15.784], [6.216, 0.347, 18.126], [9.246, 7.431, 13.735], [8.075, 9.182, 14.764], [1.105, 0.782, 9.531], [7.344, 1.258, 14.033], [8.79, 5.471, 15.931]]}, "run_times": ["melt and quench of 2 cells with the learned potential PET-MAD, 64 runs (165 atoms): 2,270 to 5,485 s each on 4 vCPUs (AMD EPYC, Intel Xeon).", "r²SCAN relaxation, 128 runs (165 atoms): 124 to 843 s each on 16 vCPUs (AMD EPYC, Intel Xeon).", "HSE06 single point, 4 runs (165 atoms): 485 to 1,230 s each on 16 vCPUs (AMD EPYC, Intel Xeon)."]}